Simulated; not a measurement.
{"formula": "BaY2Si2O7F2", "space_group": "P-1", "property": "quasiparticle band gap", "method": {"name": "G₀W₀ from r²SCAN, without phonons or spin–orbit coupling, but for the values that name the coupling", "program": "dft", "known_error": "In our tests on 11 crystals to which it gave over 7 eV, G₀W₀ from r²SCAN missed the measured band gap by 0.45 eV on average and by up to 0.9, and was too wide in all five oxides and too narrow in three of four fluorides."}, "notes": ["For the gap with spin–orbit coupling, each band edge is moved as the coupling moves it in r²SCAN.", "Excitons absorb light below this gap: by some tens of meV in a covalent semiconductor, by up to several tenths of an eV in an oxide, and by 1 to 4 eV where molecular ions or separate groups, such as NO₂⁻ or VO₄³⁻, hold them.", "The DFT code gives the quasiparticle levels, and our own scripts extrapolate them in plane waves and k-points and interpolate them onto a denser mesh of k-points.", "Coordinates of k are in the reciprocal axes of the conventional cell."], "caution": "Some of these results are doubtful; see the notes after them.", "structure": {"cell": {"a": 5.168, "b": 6.842, "c": 11.744, "alpha": 92.96, "beta": 102.14, "gamma": 111.48}, "sites": [["Ba", "2i", 0.094, 0.3803, 0.2497], ["Y", "2i", 0.1729, 0.2017, 0.624], ["Y", "2i", 0.3166, 0.1948, 0.9559], ["Si", "2i", 0.2722, 0.9321, 0.218], ["Si", "2i", 0.372, 0.7516, 0.5656], ["O", "2i", 0.0215, 0.2737, 0.7909], ["O", "2i", 0.1272, 0.8534, 0.5558], ["O", "2i", 0.1722, 0.0587, 0.1168], ["O", "2i", 0.2942, 0.554, 0.6399], ["O", "2i", 0.3171, 0.0689, 0.3476], ["O", "2i", 0.4253, 0.7027, 0.4395], ["O", "2i", 0.448, 0.1183, 0.7846], ["F", "2i", 0.2862, 0.8261, 0.9457], ["F", "2i", 0.346, 0.4817, 0.0705]], "relaxed_in": "r²SCAN", "starting_structure": "a measured one from the Crystallography Open Database"}, "values": {"band_gap_eV": 8.18, "gap_type": "direct, or nearly so", "valence_top_at": "Γ", "conduction_bottom_at": "Γ", "least_direct_gap_eV": 8.18, "numerical_error_eV": 0.1, "quasiparticle_weight_at_valence_top": 0.79, "quasiparticle_weight_at_conduction_bottom": 0.86, "gap_between_the_same_states_in_r²SCAN_eV": 5.86, "gap_between_the_same_states_with_bare_exchange_eV": 15.8, "band_gap_with_spin_orbit_eV": 8.18, "least_direct_gap_with_spin_orbit_eV": 8.18}, "ground_state": {"method": "r²SCAN", "program": "dft", "energy_above_hull_meV_per_atom": 0, "band_gap_eV": 5.86, "magnetic_order": "none"}, "notes_on_the_results": {"notes": ["Those differ slightly, which adds to the error of any difference between the runs, and can by itself fail a check.", "Other k-points, in another valley or along a flat band, lie so near an edge in energy that whether the gap is direct is too close to tell. Taken at face value, the valence band is about as high at the zone-boundary point k = (0, 0, 0.5) as at Γ.", "On 16 k-points, with the screening and the empty bands cut off at 100 eV, G₀W₀'s gap is an unconverged 7.62 eV. Extrapolating the mesh, from 6 and 16 points, changes that by 0.00 eV. Extrapolating the basis, by runs with harder PAW files and cutoffs of up to 260 eV on a coarser mesh, and by a remainder that is fitted to higher cutoffs in small cells, changes it by +0.56 eV. An edge lies between the mesh's points, where the correction is interpolated. The numerical error is about ±0.10 eV, mostly from the basis.", "Leaving out phonons usually makes so wide a gap wider than the real one, but G₀W₀ itself can fall short here, and the two errors then partly cancel: against measured gaps with the phonons' narrowing removed, G₀W₀ from r²SCAN was 0.3 eV too narrow in MgO and 0.9 in LiF.", "Spin–orbit coupling changes r²SCAN's gap by under 0.02 eV."]}, "run_times": {"this_property": ["G₀W₀@r²SCAN quasiparticle energies with their ground state, 2 runs (28 atoms, 945 bands, 100 eV screening cutoff): 57 s (6 k-points) and 72 s (4 k-points) on 4 vCPUs (Intel Xeon).", "G₀W₀@r²SCAN quasiparticle energies with their ground state (28 atoms, 16 k-points, 945 bands, 100 eV screening cutoff): 47 s on 16 vCPUs (Intel Xeon).", "G₀W₀@r²SCAN quasiparticle energies with their ground state, 2 runs (28 atoms, 4 k-points): 4.9 min (1,010 bands, 105 eV screening cutoff) and 11 min (1,896 bands, 165 eV screening cutoff) on 16 vCPUs (Intel Xeon).", "G₀W₀@r²SCAN quasiparticle energies with their ground state (28 atoms, 4 k-points, 3,657 bands, 260 eV screening cutoff): 25 min on 60 vCPUs (Intel Xeon).", "r²SCAN single point with band energies, 2 runs (28 atoms, 30 k-points): 5 s (bands at 1 k-point) and 8 s (bands at 9 k-points) on 16 vCPUs (Intel Xeon).", "r²SCAN+SOC single point with band energies (28 atoms, 30 k-points, with a search for the band edges over many further k-points): 38 s on 16 vCPUs (Intel Xeon).", "Together these used 30 vCPU-hours."]}}